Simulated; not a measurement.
{"formula": "YSc3", "space_group": "Imm2", "property": "relaxed structure and formation energy", "method": {"name": "r²SCAN", "program": "dft", "known_error": "On alloys and other crystals with few anions or none in our tests, it missed measured formation enthalpies by 0.05 eV per atom and volumes by 1.5% on average. Its competing phases and elements may have used any of our builds. Put on one zero, their energies agreed within 0.13 meV per atom in nine of ten, but about one magnetic run in fifty ended in another state."}, "notes": ["A learned potential took the relaxation's first steps, and DFT finished it. No distortion of lower symmetry was looked for, except any that an order of spins or orbitals brings, so the crystal may be unstable against one.", "The hull is built from a list of measured and predicted phases of these elements, in the same method. Most of those were relaxed by a learned potential and then loosely by DFT, which in a few left the potential's cell as it was.", "In our tests the cohesive energies of 22 transition metals missed by 0.4 eV per atom on average, and a compound carries its elements' errors in proportion.", "The states at the Fermi level are averaged over about 0.1 eV.", "A label such as Sc1 counts that element's sites, in the structure's order.", "The formation energy is relative to hcp Y (ferromagnetic in r²SCAN, unlike the real metal; the moments lower that metal by about 40 meV per Y atom) and hcp Sc (ferromagnetic in r²SCAN, unlike the real metal; the moments lower that metal by about 40 meV per Sc atom).", "r²SCAN can give a metal moments that are too large, or that the real one lacks, and can choose the wrong order."], "structure": {"cell": {"a": 3.389, "b": 10.956, "c": 5.839}, "sites": [["Y", "2a", 0, 0, 0], ["Sc", "2b", 0, 0.5, 0.0054], ["Sc", "4d", 0, 0.2454, 0.3394]], "relaxed_in": "r²SCAN", "before_relaxation": {"source": "a calculated one from the Alexandria database", "space_group": "Imm2", "cell": {"a": 3.407, "b": 10.581, "c": 5.867}, "sites": [["Y", "2a", 0, 0, 0], ["Sc", "2b", 0, 0.5, 0.0051], ["Sc", "4d", 0, 0.2446, 0.3414]]}}, "values": {"formation_energy_eV_per_atom": 0.04, "energy_above_hull_meV_per_atom": 40, "cohesive_energy_eV_per_atom": 4.01, "band_gap_eV": 0.0, "states_at_fermi_level_per_eV_per_atom": 0.85, "unenhanced_sommerfeld_coefficient_mJ_per_K2_per_mol_of_atoms": 2.0, "density_g_per_cm3": 3.43, "volume_Å3_per_atom": 27.1, "magnetic_order": "ferromagnetic", "kind_of_order_is_decided_in_this_method": true, "net_moment_μB_per_formula_unit": 2.68, "dimensions_of_bonding": 3, "is_polar": true, "nearest_neighbours_Å": {"Sc–Sc": 3.32, "Y–Sc": 3.34}, "neighbours": {"Y": "10 Sc (2 at 3.34, 2 at 3.35 and 6 at 3.40 Å) and 2 Y at 3.39 Å [anticuboctahedron]", "Sc1": "8 Sc (4 at 3.32, 2 at 3.39 and 2 at 3.40 Å) and 4 Y (2 at 3.35 and 2 at 3.40 Å) [anticuboctahedron]", "Sc2": "9 Sc at 3.32 to 3.40 Å and 3 Y (1 at 3.34 and 2 at 3.40 Å) [anticuboctahedron]"}, "lowest_mixture_of_other_formulas": [{"formula": "Sc", "share_of_atoms": 0.75}, {"formula": "Y", "share_of_atoms": 0.25}], "energy_above_that_mixture_meV_per_atom": 40}, "notes_on_the_results": {"notes": ["Another structure of this formula, one built by analogy with a form of Lu₃Y, in space group P6_3/mmc, lies 16 meV per atom below the crystal. That structure has a formation energy of 0.024 eV per atom and 27.1 Å³ per atom, and is listed with 8 atoms in its primitive cell. On its own mesh of k-points, that structure's gap is zero in r²SCAN."]}, "run_times": {"relaxation_and_ground_state": ["The learned potential PET-MAD, first guess at the structure, which DFT may not use (4 atoms): 12 s on 4 vCPUs (AMD EPYC).", "r²SCAN single point, 10 runs: from 7 s (4 atoms, 288 k-points, light settings) to 35 s (8 atoms, 144 k-points, spin-polarised, light settings) on 4 vCPUs (AMD EPYC), summing to 3.6 min.", "r²SCAN single point, 7 runs (spin-polarised): from 11 s (8 atoms, 216 k-points, light settings) to 51 s (8 atoms, 960 k-points) on 16 vCPUs (AMD EPYC), summing to 3.4 min.", "r²SCAN relaxation, 4 runs (spin-polarised): from 14 s (4 atoms, 432 k-points, 4 steps) to 46 s (4 atoms, 1,920 k-points, 4 steps) on 16 vCPUs (AMD EPYC), summing to 1.7 min.", "r²SCAN single point (4 atoms, 288 k-points, spin-polarised, light settings): 77 s on 4 vCPUs (AMD EPYC).", "r²SCAN single point with band energies (4 atoms, 1,920 k-points, bands at 327 k-points, spin-polarised): 25 s on 16 vCPUs (AMD EPYC).", "Together these used 1.8 vCPU-hours."]}}